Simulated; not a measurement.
{"formula": "LaScIrO6", "space_group": "P-31c", "property": "band gap and magnetic moments under pressure", "method": {"name": "r²SCAN, from cells of slightly less and more volume with the shape and atoms relaxed, at 0 K", "program": "dft", "known_error": "In our tests of r²SCAN on nine mostly stiff crystals without moments, the gap's dE/d ln V was on average 1.0 eV from the measured one and its dE/dP 7 meV per GPa, though a soft crystal's error per GPa can be many times that, and those tests say nothing of a magnet's slopes."}, "notes": ["The slopes leave out spin–orbit coupling, which can change them.", "The remaining notes are on the crystal's structure and ground state.", "With spin–orbit coupling a gap in r²SCAN is usually too narrow, so it needn't be nearer the real one than the gap without.", "The magnetic orders were compared without spin–orbit coupling, which is strong on Ir, and can change which is lowest.", "r²SCAN can choose the wrong magnetic order, or give one to a crystal that really has none."], "caution": "Some of these results are doubtful; see the notes after them.", "values": {"gap_slope_with_pressure_meV_per_GPa": -4.1, "gap_slope_with_log_volume_eV": 0.54, "least_direct_gap_slope_with_log_volume_eV": 0.76, "log_moment_slope_with_log_volume": 0.09, "hydrostatic_bulk_modulus_GPa": 133}, "structure": {"cell": {"a": 5.294, "c": 10.319}, "sites": [["La", "2b", 0, 0, 0], ["Sc", "2c", "1/3", "2/3", 0.25], ["Ir", "2d", "2/3", "1/3", 0.25], ["O", "12i", 0.0238, 0.3765, 0.6442]], "relaxed_in": "r²SCAN", "starting_structure": "a calculated one from the Alexandria database"}, "ground_state": {"method": "r²SCAN", "program": "dft", "energy_above_hull_meV_per_atom": 20, "band_gap_eV": 0.85, "band_gap_with_spin_orbit_eV": 0.7, "magnetic_order": "antiferromagnetic", "kind_of_order_is_decided_in_this_method": false}, "notes_on_the_results": {"notes": ["With 2% less and more volume (steps of 0.02 in ln V), and the shape and atoms relaxed, in the same magnetic order, the pressure changes by +2.76 and −2.56 GPa, which is a bulk modulus of 133 GPa. Each 1% of volume changes a by 0.22% and c by 0.57%.", "The r²SCAN gap changes by −14 meV when squeezed and by +8 meV when stretched, so dE/d ln V is 0.54 eV and dE/dP is −4.1 meV per GPa. The two sides differ, so that slope is rough.", "The least direct gap changes by −16 meV when squeezed and by +15 meV when stretched, so its dE/d ln V is 0.76 eV and its dE/dP is −5.7 meV per GPa.", "The integral of the spin density's size, which is 0.33 μB per atom, changes by −0.19% when squeezed and by +0.18% when stretched, so d ln m/d ln V is 0.09.", "A slope of under 1 eV in the volume is within the method's error, so even its sign is unsure.", "The remaining notes are on the crystal's structure and ground state.", "The magnetic order is undecided, since the states that were compared may fill their orbitals differently.", "The ground state's band edges weren't searched for again with spin–orbit coupling, so its gap with that may be too wide.", "Without a U, the gap in r²SCAN of a compound with moments on an open d shell can be several times too narrow."]}, "run_times": {"this_property": ["r²SCAN relaxation in a fixed cell, 7 runs (36 atoms, 90 k-points, spin-polarised): from 45 s (2 steps) to 76 s (4 steps) on 16 vCPUs (AMD EPYC), summing to 7.1 min.", "r²SCAN single point with band energies, 3 runs (36 atoms, 90 k-points, spin-polarised): from 59 s to 70 s (both of those: bands at 65 k-points) on 16 vCPUs (AMD EPYC), summing to 3.3 min.", "Together these used 2.8 vCPU-hours."]}}